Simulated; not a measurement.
{"stack_from_the_bottom_up": "MoSi2(110) | about 7.5 C atoms per nm² | MoSi2(110)", "subject": "The electrical resistance and the adhesion of a join that holds foreign atoms, such as an etch, a precursor or the air leaves, as at the floor of a via in a chip's wiring.", "series": ["Conductors on both sides of about 7.5 C atoms per nm² (what changes is the conductor)", "C between two crystals of MoSi2(110) (what changes is its amount)", "About 7.5 foreign atoms per nm² between two crystals of MoSi2(110) (what changes is their element)"], "method": {"structure": "Plane-wave PAW r²SCAN in our DFT code, at 0 K, with a smooth cutoff centred on 450 eV and no spin–orbit coupling. The slab has 122 atoms and 71 Å², with vacuum beyond it and a dipole correction. Its crystals share one plane lattice, at which each bulk was relaxed along the normal. Each lead's outer planes keep that bulk's spacing, and the upper ones move as one block. The rest was relaxed with 12 k-points in the plane and 0.2 eV of Gaussian smearing, without spin.", "search": "The learned potentials PET-MAD-XS and PET-MAD proposed forms, in 2,970 relaxations and short anneals. Those varied each crystal's translation and twin, the foreign atoms' places, those of a compound's unlike atoms, and the number of each lead's atoms at its face (by whole formula units), which come from or go to its bulk. The first, independent searches ended 0.33, 0.46, 0.83 and 0.84 J/m² over PET-MAD's lowest, and others went on from their forms, so a lower one may well exist. r²SCAN relaxed 13 forms, and the lowest that kept both leads' crystals whole is given. The faces, their orientation and the repeat were chosen, and the foreign atoms were kept at the join and from forming a gas's molecules, so their loss wasn't tried.", "resistance": "Landauer transmission at zero bias between two semi-infinite perfect crystals, from plane-wave PAW DFT in our DFT code, in r²SCAN, PBEsol and LAK (the meta-GGA of Lebeda, Aschebrock and Kümmel), all on one structure. The junction's potential comes from a slab of 242 atoms, with about 15 Å or more of each crystal, k-points that span 38 Å or more, a Gaussian smearing of 0.1 eV and no search for lower electronic states. Each crystal's potential comes from a bulk run of its own. The plane waves fade out smoothly around 450 eV in r²SCAN, 390 eV in PBEsol and 570 eV in LAK. The conductance per area, G, is averaged over the electrons' energies at 300 K, with the atoms at rest, and is summed over 74 inequivalent k-points in r²SCAN, on a fixed mesh of 12×12. With G₁ and G₂ the perfect crystals' ballistic conductances, the specific resistance is 1/G − (1/G₁ + 1/G₂)/2, a formula that takes the arriving electrons' directions to be randomised. 1 fΩ m² is 10⁻¹⁵ Ω m².", "adhesion": "The work of separation is the least that was found for a cut at the join, with the foreign atoms free to take any place on either face, so a fast crack may need more. The leads' atoms only relax after each such move, though that can rebuild a face. None comes from or goes to the bulk on parting, so the faces keep any vacancies of the join. The potentials relaxed 812 partings, and r²SCAN their best 6. Those came from two independent searches, whose works agreed within 0.01 J/m². They tried other places for the foreign atoms only in cuts that ran among them or within about a plane of the nearest, though then from any depth, and only relaxed the other cuts. Each half keeps the stack's plane lattice, and was shaken and relaxed by r²SCAN, with no other search for reconstructions. The energies are single points with 28 k-points and 0.15 eV of smearing, extrapolated to none, each with a search for lower electronic states, which tries other magnetic orders in r²SCAN only. PBEsol and RPBE use r²SCAN's structures, scaled evenly to their own mean volume of the two leads."}, "checks_and_errors": {"resistance": "This method missed its lab check. On sharp joins of 27 pairs of elemental metals, the main method differed from the resistances measured in cold, mostly sputtered multilayers by a factor of 1.8 on average, with 16 too high, and several off by over threefold. A magnet counted by a quarter of the sum of its two spins' resistances. Without the 4 pairs that mix most in those samples the mean factor was 1.6. Where two pairs' measurements differ by over 75%, it ordered them rightly 83% of the time. Through a layer of h-BN it was many orders of magnitude under the one measurement, whose transferred sheet may not have been in clean contact. We found no usable measurement for a conducting liner, a residue or a compound's join. As a second code, SIESTA with TBtrans repeated 88 of our smaller junctions in PBEsol, on the same structures and by the same formula. Of those, 53 had a liner or residue, and 81 were drawn at random. It gave no result on 2 more. It hadn't finished 2 more. Our DFT code's whole resistance differed from SIESTA's by a median 1.9%, and by at most 17%.", "adhesion": "Works of adhesion missed our lab check, on 12 similar pairs, nearly all with Cu. Clean cells at 0 K differed from the measurements, most of which were made hot, by 99% of their size on average (10 too high).", "our_tests_of_these_stacks": "In 12 stacks, longer leads with refined k-points moved the resistance by under 4%, but by 9% through graphene. In eight, denser k-points moved the work by under 1%. The structure is far less sure. Nearly tied forms have differed twofold in resistance. In ten such joins a repeat of 1.6 to 2 times the area, with nearly the same amount, changed the resistance by a median 11% and by up to 33%. It changed the work by a median 11% and by up to 43%, except that the weakest join's doubled. Those changes include any misses of the searches. In 12 drawn at random, a search of twice the effort from another seed ended over 0.01 J/m² lower twice and higher twice, by up to 0.09 J/m² (about 4% of a typical work). ", "limits": "A join with foreign atoms is in the lowest form that was found with the conductors' faces free to rearrange, and not as a process would leave it. Leads of one conductor are aligned or twinned, so their clean join has no ordinary grain boundary and little or no resistance, whereas two conductors' has its own. The repeat is too small for wide islands. Semilocal functionals can make an oxide or a halide conduct too well."}, "layers_in_r²SCAN": {"lower MoSi2": {"crystal": "C11b", "surface_cells": 4, "principal_strains_in_the_plane_percent": [0.0, 0.0], "strain_along_the_normal_percent": 0.0}, "C": {"atoms": {"C": 5}, "atoms_per_nm2": 7.1, "range_of_their_heights_A": 1.42}, "upper MoSi2": {"crystal": "C11b", "surface_cells": 4, "principal_strains_in_the_plane_percent": [0.0, 0.0], "strain_along_the_normal_percent": 0.0, "least_angle_between_its_closest_rows_and_those_of_the_crystal_below_deg": 0}, "the_conductor's_atoms_at_the_join_beyond_two_perfect_faces": -3}, "resistance": {"by_method": {"r²SCAN": {"specific_resistance_fOhm_m2": 7.93, "conductance_per_fOhm_m2": 0.05939, "perfect_crystal's_ballistic_conductance_per_fOhm_m2": 0.112, "percent_of_channels_reflected": 47.1, "change_in_the_resistance_on_every_other_k_point_percent": -3.7}, "PBEsol": {"specific_resistance_fOhm_m2": 7.37, "conductance_per_fOhm_m2": 0.06401, "perfect_crystal's_ballistic_conductance_per_fOhm_m2": 0.121, "percent_of_channels_reflected": 47.2, "program's_estimate_of_the_k_sum's_error_in_the_conductance_percent": 1.0}, "LAK": {"specific_resistance_fOhm_m2": 9.13, "conductance_per_fOhm_m2": 0.05432, "perfect_crystal's_ballistic_conductance_per_fOhm_m2": 0.108, "percent_of_channels_reflected": 49.6, "change_in_the_resistance_on_every_other_k_point_percent": 5.2}}, "range_across_methods_as_percent_of_their_mean": 21.6, "what_it_adds_to_a_via_of_10_by_10_nm_in_r²SCAN_ohm": 79.3}, "adhesion": {"the weakest cut": {"work_of_separation_J_m2": {"r²SCAN": 3.1, "PBEsol": 3.52, "RPBE": 2.64}, "C_atoms_on_each_half": {"lower": 1, "upper": 4}, "outer_layers_of_each_relaxed_half_ending_at_its_face": {"lower": "8 Si + 4 Mo / 8 Si + 4 Mo / 1 C", "upper": "8 Si + 4 Mo / 6 Si + 4 C + 3 Mo (over 0.7 Å)"}, "work_functions_of_the_parted_faces_in_r²SCAN_eV": {"lower half": 4.62, "upper half": 4.35}}}, "other_low_forms": [{"r²SCAN_energy_over_the_given_form_J_m2": 0.019, "r²SCAN_specific_resistance_fOhm_m2": 7.17, "doubts": ["Some of these results are doubtful; see the notes after them."], "notes_on_the_results": {"doubts": ["In r²SCAN: a crystal has few channels. "]}}, {"r²SCAN_energy_over_the_given_form_J_m2": 0.103, "r²SCAN_specific_resistance_fOhm_m2": 11.0, "doubts": ["Some of these results are doubtful; see the notes after them."], "notes_on_the_results": {"doubts": ["In r²SCAN: a crystal has few channels. "]}}], "with_copper_for_comparison": {"Cu(111) | about 7.5 C atoms per nm² | Cu(111)": {"specific_resistance_fOhm_m2": {"r²SCAN": 0.567, "PBEsol": 0.557, "LAK": 0.581}, "work_of_separation_J_m2": {"r²SCAN": 2.4, "PBEsol": 2.69, "RPBE": 1.56}}}, "bonds_and_charges_in_r²SCAN": {"C": {"its_atoms": {"C": {"atoms": 5, "mean_bader_charge_e": -1.11}}, "their_neighbours": {"C-C": {"shortest_A": 1.41, "within_1.82_A": {"for_each_atom": 1.6, "mean_A": 1.42}}, "C-Si": {"shortest_A": 1.89, "within_2.24_A": {"for_each_atom": 1.4, "mean_A": 1.95}}, "C-Mo": {"shortest_A": 2.16, "within_2.65_A": {"for_each_atom": 1.8, "mean_A": 2.32}}}, "the_leads'_atoms_within_its_range_of_heights": {"Si": {"atoms": 6, "mean_bader_charge_e": 0.25}, "Mo": {"atoms": 3, "mean_bader_charge_e": 0.27}}, "the_leads'_atoms_that_it_touches_beyond_that_range": {"Si": {"atoms": 4, "mean_bader_charge_e": 0.56}, "Mo": {"atoms": 4, "mean_bader_charge_e": 0.34}}}, "the leads' deeper relaxed planes": {"lower MoSi2": {"Si": {"atoms": 14, "mean_bader_charge_e": -0.08}, "Mo": {"atoms": 6, "mean_bader_charge_e": 0.16}}, "upper MoSi2": {"Mo": {"atoms": 8, "mean_bader_charge_e": 0.16}, "Si": {"atoms": 16, "mean_bader_charge_e": -0.08}}}, "net_bader_charge_e_per_nm2": {"C": -7.8}}, "notes": ["From the bottom up, the repeat's layers of atoms around the C are 8 Si + 4 Mo / 8 Si + 4 Mo / 2 C / 6 Si + 3 C + 3 Mo (over 0.8 Å) / 8 Si + 4 Mo / 8 Si + 4 Mo, with 2.3, 1.5, 0.8, 2.2 and 2.3 Å between their mean heights. Those foreign atoms have 4 bonds to each other. The plane there that the fewest bonds between the leads' atoms cross has 74% as many as in the lower crystal, counting a bond as fading from 2.68 to 3.0 Å.", "In r²SCAN, PBEsol and LAK: a crystal has few channels. "], "structure": {"about": "The relaxed slab. Its first 24 atoms and its next 24 are perfect crystal, which the lower and the upper lead continue.", "cell_A": [[9.0347, 0.0, 0.0], [4.4961, 7.8366, 0.0], [0.0, 0.0, 36.0]], "atoms_A": [["Si", 2.268, 1.314, 8.764], ["Si", 9.034, 5.232, 8.764], ["Si", 6.786, 1.314, 8.764], ["Si", 4.516, 5.232, 8.764], ["Si", 9.014, 2.604, 8.764], ["Si", 6.745, 6.523, 8.764], ["Si", 4.497, 2.604, 8.764], ["Si", 11.262, 6.523, 8.764], ["Mo", 0.0, 0.0, 8.764], ["Mo", 6.765, 3.918, 8.764], ["Mo", 4.517, 0.0, 8.764], ["Mo", 2.248, 3.918, 8.764], ["Si", 10.168, 3.273, 6.5], ["Si", 7.899, 7.191, 6.5], ["Si", 5.651, 3.273, 6.5], ["Si", 12.417, 7.191, 6.5], ["Si", 7.88, 4.564, 6.5], ["Si", 1.114, 0.645, 6.5], ["Si", 3.362, 4.564, 6.5], ["Si", 5.632, 0.645, 6.5], ["Mo", 7.9, 1.959, 6.5], ["Mo", 5.631, 5.877, 6.5], ["Mo", 3.383, 1.959, 6.5], ["Mo", 10.148, 5.877, 6.5], ["Mo", 10.169, 5.902, 24.605], ["Mo", 3.404, 1.984, 24.605], ["Mo", 5.652, 5.902, 24.605], ["Mo", 7.921, 1.984, 24.605], ["Si", 5.653, 0.67, 24.605], ["Si", 3.384, 4.588, 24.605], ["Si", 1.135, 0.67, 24.605], ["Si", 7.901, 4.588, 24.605], ["Si", 12.438, 7.216, 24.605], ["Si", 5.672, 3.297, 24.605], ["Si", 7.92, 7.216, 24.605], ["Si", 10.19, 3.297, 24.605], ["Mo", 2.269, 3.943, 26.869], ["Mo", 4.539, 0.025, 26.869], ["Mo", 6.787, 3.943, 26.869], ["Mo", 0.021, 0.025, 26.869], ["Si", 11.284, 6.547, 26.869], ["Si", 4.518, 2.629, 26.869], ["Si", 6.766, 6.547, 26.869], ["Si", 9.036, 2.629, 26.869], ["Si", 4.538, 5.257, 26.869], ["Si", 6.807, 1.338, 26.869], ["Si", 9.055, 5.257, 26.869], ["Si", 2.29, 1.338, 26.869], ["Si", 12.482, 7.165, 15.581], ["Si", 7.835, 4.666, 15.488], ["Si", 6.791, 1.267, 17.685], ["Si", 10.143, 3.387, 15.597], ["Si", 1.057, 0.577, 15.565], ["Si", 3.44, 4.515, 15.601], ["Mo", 5.64, 5.899, 15.55], ["Mo", 3.223, 1.916, 15.571], ["Mo", 10.147, 5.982, 15.549], ["Si", 9.021, 5.235, 13.3], ["Si", 2.215, 1.319, 13.27], ["Si", 4.524, 5.201, 13.361], ["Si", 6.918, 1.251, 13.243], ["Si", 6.753, 6.491, 13.282], ["Si", 9.046, 2.601, 13.228], ["Si", 11.279, 6.548, 13.325], ["Si", 4.453, 2.674, 13.265], ["Mo", 6.777, 3.903, 13.265], ["Mo", 4.523, 7.819, 13.27], ["Mo", 11.256, 3.912, 13.316], ["Mo", 4.51, 0.019, 13.31], ["Si", 7.892, 7.194, 11.021], ["Si", 10.167, 3.282, 11.022], ["Si", 12.418, 7.182, 11.024], ["Si", 5.655, 3.266, 11.014], ["Si", 1.122, 0.639, 11.006], ["Si", 7.885, 4.554, 11.04], ["Si", 5.626, 0.658, 11.03], ["Si", 3.36, 4.568, 11.041], ["Mo", 5.628, 5.869, 11.041], ["Mo", 7.91, 1.954, 11.009], ["Mo", 10.144, 5.895, 11.043], ["Mo", 3.383, 1.956, 11.029], ["Mo", 2.26, 3.952, 17.843], ["Mo", 4.542, 0.034, 17.777], ["Mo", 6.836, 3.978, 17.838], ["Mo", 4.54, 7.793, 17.863], ["Si", 11.309, 6.553, 17.825], ["Si", 4.526, 2.653, 17.751], ["Si", 6.764, 6.531, 17.839], ["Si", 9.121, 2.608, 17.927], ["Si", 4.568, 5.198, 17.785], ["Si", 7.784, 7.149, 15.615], ["Si", 9.069, 5.293, 17.856], ["Si", 2.242, 1.329, 17.838], ["Mo", 3.409, 1.981, 20.071], ["Mo", 10.168, 5.915, 20.094], ["Mo", 7.919, 1.971, 20.061], ["Mo", 5.651, 5.898, 20.09], ["Si", 3.395, 4.591, 20.079], ["Si", 5.647, 0.681, 20.062], ["Si", 7.9, 4.582, 20.063], ["Si", 1.138, 0.662, 20.091], ["Si", 5.678, 3.289, 20.044], ["Si", 12.431, 7.209, 20.084], ["Si", 10.195, 3.315, 20.117], ["Si", 7.917, 7.214, 20.086], ["Mo", 4.539, 0.027, 22.344], ["Mo", 2.271, 3.943, 22.346], ["Mo", 0.02, 0.026, 22.35], ["Mo", 6.788, 3.939, 22.343], ["Si", 4.524, 2.631, 22.334], ["Si", 11.287, 6.552, 22.346], ["Si", 9.029, 2.625, 22.338], ["Si", 6.767, 6.545, 22.341], ["Si", 6.805, 1.338, 22.34], ["Si", 4.539, 5.253, 22.34], ["Si", 2.291, 1.338, 22.342], ["Si", 9.05, 5.257, 22.344], ["C", 5.217, 1.511, 14.834], ["C", 7.17, 2.168, 16.062], ["C", 8.319, 2.975, 16.239], ["C", 6.489, 2.201, 14.824], ["C", 4.931, 0.349, 15.599]]}, "run_times": ["r²SCAN relaxation of a bulk crystal, in our DFT code (3 atoms): 11 s on 16 vCPUs (AMD EPYC).", "r²SCAN relaxation of the bulk crystals on their common plane lattice, in our DFT code (3 atoms): 27 s on 16 vCPUs (AMD EPYC).", "search for the stack's forms with the learned potentials PET-MAD-XS and PET-MAD, 10 runs (122 to 134 atoms): 1,021 to 4,488 s each on 16 vCPUs (AMD EPYC, Intel Xeon).", "r²SCAN relaxation of the stack, in our DFT code, 13 runs (122 to 134 atoms): 16 to 25 s each on one H200.", "r²SCAN single point of a strained bulk crystal, in our DFT code (3 atoms): 40 s on 16 vCPUs (AMD EPYC).", "r²SCAN single point, in our DFT code, 5 runs (49 to 122 atoms): 19 to 42 s each on one H200.", "search for the weakest cut with the learned potentials PET-MAD-XS and PET-MAD, 2 runs (122 atoms): 209 to 240 s each on 16 vCPUs (AMD EPYC).", "r²SCAN relaxation of one of the parted halves, in our DFT code, 12 runs (49 to 73 atoms): 8 to 15 s each on one H200.", "PBEsol relaxation of a bulk crystal, in our DFT code (3 atoms): 13 s on 16 vCPUs (AMD EPYC).", "PBEsol single point, in our DFT code, 3 runs (49 to 122 atoms): 12 to 21 s each on one H200.", "RPBE relaxation of a bulk crystal, in our DFT code (3 atoms): 14 s on 16 vCPUs (AMD EPYC).", "RPBE single point, in our DFT code, 3 runs (49 to 122 atoms): 12 to 22 s each on one H200.", "r²SCAN transmission in our DFT code, 5 runs (242 atoms): 67 to 310 s each on one H200.", "PBEsol transmission in our DFT code, 2 runs (242 atoms): 61 to 235 s each on one H200.", "LAK transmission in our DFT code (242 atoms): 89 s on one H200."]}